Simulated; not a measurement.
{"formula": "C22H14", "space_group": "P2_1", "property": "doping limits", "method": {"name": "r²SCAN+rVV10 supercells of the charged native defects, at one k-point, corrected for their size, and set against HSE06's band edges", "program": "VASP 6.6.1, with our DFT code for the band edges and the permittivity, and pydefect 0.10.1 for the correction", "known_error": "Where two crystals' limits differed by 0.75 eV or more, the one with the lower value had reached the higher measured carrier density in 26 of 26 p-type pairs, mostly against three oxides, and 36 of 47 n-type ones, and in wide gaps the limits can be too hopeful by 0.7 eV or more."}, "notes": ["A limit is the Fermi level at which the first of these native defects costs nothing, and says nothing of whether a dopant dissolves or is shallow.", "The remaining notes are on the crystal's structure and ground state.", "In a crystal of molecules, the gap in r²SCAN+rVV10 was typically 35 to 45% narrower than by G₀W₀ in our tests."], "caution": "Some of these results are doubtful; see the notes after them.", "values": {"host_band_gap_eV": 2.96, "p_type_limit_above_valence_band_eV": -0.75, "n_type_limit_below_conduction_band_eV": null, "growth_for_these_limits": "the only one that competing phases leave"}, "structure": {"cell": {"a": 8.33, "b": 5.948, "c": 13.329, "beta": 89.36}, "sites": [["C", "2a", -0.0002, 0.0104, 0.1569], ["C", "2a", 0.0381, 1.0091, 0.2573], ["C", "2a", 0.0534, 0.8377, 0.0931], ["C", "2a", 0.1269, 1, 0.4712], ["C", "2a", 0.1291, 0.8336, 0.2991], ["C", "2a", 0.1419, 0.6631, 0.1317], ["C", "2a", 0.1702, 0.9957, 0.5698], ["C", "2a", 0.1718, 0.8265, 0.4039], ["C", "2a", 0.1796, 0.656, 0.2345], ["C", "2a", 0.2604, 0.6423, 0.4414], ["C", "2a", 0.2614, 0.817, 0.6099], ["C", "2a", 0.2682, 0.4741, 0.275], ["C", "2a", 0.2682, 0.9846, 0.783], ["C", "2a", 0.3064, 0.467, 0.374], ["C", "2a", 0.3051, 0.6372, 0.5454], ["C", "2a", 0.3082, 0.8129, 0.7141], ["C", "2a", 0.3156, 0.9729, 0.8818], ["C", "2a", 0.3959, 0.4555, 0.585], ["C", "2a", 0.3982, 0.6267, 0.7498], ["C", "2a", 0.4047, 0.7885, 0.9163], ["C", "2a", 0.4408, 0.4507, 0.6827], ["C", "2a", 0.4451, 0.6184, 0.8509], ["H", "2a", -0.0033, 0.1464, 0.3039], ["H", "2a", 0.025, 0.8423, 0.014], ["H", "2a", 0.0728, 0.6465, 0.8721], ["H", "2a", 0.0577, 0.1419, 0.4449], ["H", "2a", 0.1334, 0.1338, 0.6176], ["H", "2a", 0.1845, 0.5275, 0.0838], ["H", "2a", 0.199, 0.129, 0.7595], ["H", "2a", 0.2818, 0.1067, 0.9332], ["H", "2a", 0.3059, 0.3397, 0.2252], ["H", "2a", 0.3739, 0.3242, 0.4008], ["H", "2a", 0.4307, 0.3171, 0.5371], ["H", "2a", 0.4403, 0.7789, 0.9942], ["H", "2a", 0.4847, 0.975, 0.1249], ["H", "2a", 0.4904, 0.8101, 0.2889]], "relaxed_in": "r²SCAN+rVV10", "starting_structure": "a measured one from the Crystallography Open Database"}, "ground_state": {"method": "r²SCAN+rVV10", "program": "our DFT code", "energy_above_hull_meV_per_atom": 135, "magnetic_order": "none"}, "notes_on_the_results": {"notes": ["The limits are from vacancies of C and H; interstitial C and H; the antisites C on H and H on C. Of the sites of C and H, only three each were calculated. Net charges are in brackets, with any spin. The elements' usual charges are no guide here, so each is taken with its electrons paired at growing charges of both signs, up to one that is too great for it, and beyond 4 only as far as its ions' full charges lead. Unpaired electrons are tried where one of those states has a level for them. A listed state needn't be the defect's stable one anywhere in the gap, and at a high charge may include carriers that the host traps beside it. A defect that rebuilds its bonds in a way that wasn't calculated may cost less, which would make a limit too hopeful. The supercell has 144 atoms, and its images lie 10.2 Å apart. There, at one mean-value k-point, away from Γ, VASP relaxed 144 defect structures with PBEsol, and then, with r²SCAN+rVV10, each defect's best at each charge that it held. A relaxation stops, often at its first step in the second functional, once it is predicted to gain under 4 meV more in the first or 8 meV in the second, and that gain is counted. One that runs out of steps may have up to 50 meV left. The size correction (after Kumagai and Oba) uses a static permittivity of 2.8 to 4.9 by axis.", "Aligned by the mean electrostatic potential, HSE06's valence-band top lies 0.22 eV below r²SCAN+rVV10's, and its conduction-band bottom 0.34 eV above r²SCAN+rVV10's, whose gap is 2.41 eV with the supercell's settings. The chemical potentials are bounded by the crystal's competing phases, calculated in our DFT code with r²SCAN+rVV10 at 0 K, and by H₂ at 1000 K and 1 bar, with free energies from CODATA and the NIST-JANAF tables. Any lower form of its own formula is ignored. These energies put the crystal 135 meV per atom above its competing phases of other formulas, so it is taken as level with them, which narrows the chemical potentials' range or fixes them. No growth is in equilibrium with so unstable a crystal. Its own atoms' chemical potentials are on average 0.14 eV higher than those that are used, and one element's may be many times that, which could shift a limit either way.", "p-type limit: −0.75 eV, counted from the valence-band top into the gap, and so inside the band. Only with the Fermi level there would interstitial H (+) cost nothing. This is with chemical potentials, counted from the elements at 0 K, of 0.00 eV for C and −0.32 eV for H, in equilibrium with elemental C and solid CH₄ from the Materials Project. By these energies the crystal can't form from H₂ at 1000 K and 1 bar (−0.71 eV for H).", "In that growth, with the Fermi level at the valence-band top, the formation energies, in the order in which the donors would pin it, are 0.75 eV for interstitial H (+), 1.52 eV for H on C (+), 2.54 eV for C on H (+), 3.25 eV for the H vacancy (+), 6.94 eV for interstitial C (2+) and 5.60 eV for interstitial C (+, spin 1/2). Where a defect costs more at a greater charge, by these energies it never takes that charge with the Fermi level in the gap. For a lower form of the H vacancy (+), a lower form of interstitial C (2+) and a lower form of C on H (+) there is only a rough estimate from PBEsol, by which each would pin the Fermi level later. Interstitial H (+) has 1 C at 1.11 Å, and one H atom has moved 0.9 Å away from it.", "n-type limit: not settled, since the atoms didn't settle around one form of C on H (−, spin 1), which might pin first. The structures that did settle put it at −0.31 eV or more, counted from the conduction-band bottom into the gap. Only with the Fermi level at that value would the C vacancy (2−) cost nothing. This is in the same growth.", "In that growth, with the Fermi level at the conduction-band bottom, the formation energies, in the order in which the acceptors would pin it, are 0.62 eV for the C vacancy (2−), 0.58 eV for the C vacancy (−, spin 1/2), 0.70 eV for H on C (−), 0.78 eV for interstitial H (−), 1.76 eV for the H vacancy (−), 4.39 eV for C on H (2−, spin 1/2), 6.78 eV for C on H (3−), 5.11 eV for interstitial C (2−), 3.64 eV for interstitial C (−, spin 1/2) and 4.08 eV for C on H (−, spin 1). Where a defect costs more at a greater charge, by these energies it never takes that charge with the Fermi level in the gap. Around the C vacancy (2−), one H atom nearby moves 2.1 Å, and then has 1 C at 1.11 Å, while one other H atom moves 1.5 Å towards the site, and 4 atoms have between them formed 1 C–H bond of 1.11 Å and 1 C–C bond of 1.41 Å.", "HSE06 often falls short in a gap this wide. DD-RSH-CAM, a hybrid whose exact exchange follows the crystal's screening in r²SCAN, puts the band edges 4.0 eV apart, by our DFT code and without spin–orbit coupling. With its edges in place of HSE06's, the same defects would give a p-type limit of −0.38 eV. In our tests on four oxides and nitrides, published n-type limits lay within about 0.2 eV of DD-RSH-CAM's, and three p-type ones between the two hybrids'.", "The C vacancy (2+), the C vacancy (+), the H vacancy (3+), the H vacancy (2+), interstitial C (4+), interstitial C (3+), interstitial H (3+), interstitial H (2+), C on H (3+), C on H (2+), H on C (3+) and H on C (2+) are left out, since each doesn't hold that charge here, and takes electrons from the valence band or from distant atoms. The C vacancy (4−), the C vacancy (3−), the H vacancy (3−), the H vacancy (2−), interstitial C (4−), interstitial C (3−), interstitial H (3−), interstitial H (2−), C on H (5−), C on H (4−), H on C (3−) and H on C (2−) are left out, since each doesn't hold that charge here, and gives electrons to the conduction band or to distant atoms. Whether a defect holds a charge was tested only in PBEsol or r²SCAN, so a state that is left out might be held with the Fermi level between r²SCAN's band edge and HSE06's. The p-type limit lies beyond r²SCAN's own band edge, so such a state could pin the Fermi level sooner. One of the runs for H on C (+) gave no usable energy, so a cheaper form may have been missed. A hole or an electron in a wide orbital that is made of a band's own states is taken to move with that band's edge from r²SCAN to HSE06. The formation energies above include that change, which is 0.43 eV for interstitial C (2+), 0.67 eV for interstitial C (2−) and 0.67 eV for C on H (3−). Far inside a band, a charge state that wasn't calculated can form first. So may one that the defect doesn't hold at the band's edge. Such a limit can therefore be too hopeful, by up to about 1 eV."]}, "run_times": {"this_property": ["Our DFT code, r²SCAN single point, 2 runs (72 atoms): 16 s (18 k-points) and 21 s (60 k-points) on 16 vCPUs.", "Our DFT code, r²SCAN single point with band energies, 4 runs (72 atoms): from 16 s (32 k-points, bands at 4 k-points) to 39 s (18 k-points, bands at 23 k-points) on 16 vCPUs, summing to 1.8 min.", "Our DFT code, HSE06 single point with band energies (72 atoms, 18 k-points, bands at 1 k-point): 5.2 min on 32 vCPUs (Intel Xeon).", "Our DFT code, r²SCAN DFPT Γ-point phonons, permittivity and Born charges with their ground state (72 atoms, 24 k-points, further k-points of its own for the field's response): 4.0 min on 16 vCPUs (AMD EPYC).", "pydefect, finite-size charge corrections, 160 runs: 2 to 4 s each on 4 vCPUs, summing to 7.0 min.", "Our DFT code, r²SCAN DFPT permittivity and Born charges with their ground state (72 atoms, 24 k-points, further k-points of its own for the field's response): 51 s on 16 vCPUs (Intel Xeon).", "Our DFT code, RPA@r²SCAN dielectric matrix at one q-point with its ground state (72 atoms, 2 k-points, 2,755 empty bands, 100 eV screening cutoff): 5.8 min on 16 vCPUs (Intel Xeon).", "Our DFT code, DD-RSH-CAM single point (72 atoms, 18 k-points): 4.4 min on 32 vCPUs (Intel Xeon).", "Our DFT code, DD-RSH-CAM's screened stand-in single point with band energies (72 atoms, 18 k-points, bands at 1 k-point): 5.1 min on 32 vCPUs (Intel Xeon).", "Its runs, timed or not, include those on the perfect crystal, and any on an element, but not those behind its hull of competing phases."]}}